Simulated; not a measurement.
{"step": "AlH(CH3)2I* → AlH(CH3)I* + CH3*", "face": "Al₃Ti(110)", "about": "Part of a network of reactions for the thermal atomic layer deposition of Al3Ti on itself. The slab was cut from the crystal at rev-vdW-DF2's lattice (a = 3.833, c = 8.610 Å), and is 8.1 Å thick, with its lowest 57% of atoms held and Al outermost. In rev-vdW-DF2 it had the lowest surface energy of 23 endings of 9 low-index faces that aren't polar, each in its smallest cell, at chemical potentials midway between those of the film's equilibria with its two neighbouring solids. In rev-vdW-DF2's tests of this slab with Cl, CO and an adatom, a finer k-mesh than the energies' moved an energy of adsorption by up to 0.03 eV (1.9%), a wider cell (where the site was the same) by 0.007 eV (0.5%), and more held layers by 0.07 eV (4.5%), where the percentages are of those energies' mean size.", "method": "Plane-wave PAW DFT in our DFT code. rev-vdW-DF2 made the structures and vibrations, from starts that learned potentials proposed, and r²SCAN+rVV10, optB88-vdW and RPBE are single points on those structures. optB88-vdW is close kin to rev-vdW-DF2, so their agreement shows little, and RPBE has no dispersion, so it binds large fragments too weakly. A star marks what is adsorbed. Each fragment is alone in its cell on a clean face, where a film that grows is crowded and rough. Energies are electronic, with no zero-point energy unless they say so. The slab is Al66Ti18, with its lowest 48 atoms held, in a cell of 1.40 nm² by 25 Å, with a dipole correction. Its k-mesh is 2×2 shifted for structures and 3×3 shifted for energies, which are extrapolated from a Gaussian smearing of 0.2 eV. Each energy had a search for lower electronic states. rev-vdW-DF2's also tested for a magnet, and the other methods have spin only where it found one. Wavenumbers are with the slab held still, so by the reduced mass the stretch of a bond to one of its atoms is too low, by up to about half where that atom is much the lighter. Reactants and products are each at their lowest found, and apart, from runs that aren't among those timed here. Atoms count as bonded within 1.22 times the sum of their covalent radii plus 0.1 Å, and hollows of different stacking aren't told apart.", "search": "The learned potential PET-MAD began 18 scans and 40 guesses with the bonds half made, and refined the lowest, which it also tried at 24 other places. Another learned potential climbed from 32 copies of the lowest tops. DFT tried 3 of the lowest paths, and a lower one may exist. Moves between sites and conformers are taken to be faster than the step. One calculator jumped between all these structures, which is the likely cause of any warning on its trajectory's energy.", "known_errors": ["Against 15 barriers of small molecules on Ru, Rh, Ir and NiAl, derived from measurements (three are those of functionals that match molecular beams, one of them RPBE), the mean absolute error was 0.41 eV (46% of the mean size) in rev-vdW-DF2, 0.50 (55%) in r²SCAN+rVV10, 0.35 (39%) in optB88-vdW and 0.16 (18%) in RPBE. On average rev-vdW-DF2 put the 7 from the gas 0.56 eV (77%) too low, the 5 splittings on the surface 0.29 eV (31%) too low and the 3 recombinations 0.28 eV (22%) too high. In rev-vdW-DF2, 29 differences between them of over 0.2 eV (0.87 on average) were 58% off, and 86% had the right sign. So rev-vdW-DF2 missed our pass mark (0.2 eV and 25%, with differences under 50% off and 85% right in sign). RPBE met it. Trends between faces are barely tested. No measured case had a halogen, a precursor or a large ligand, or was on Mo or a silicide.", "In all 26 whole reactions that were checked against tabulated enthalpies (of metal halides, carbonyls and RuO₄), all four methods put the way from the gaseous precursor to the film too far uphill, by a mean 1.6 to 1.9 eV a molecule (47% to 57% of the mean size). Their spread doesn't show this error, and how it's shared among the steps is unknown.", "A random 162 steps were searched again on PET-MAD alone, about three times as hard and from another seed. In rev-vdW-DF2 its top was over 0.1 eV lower (about 14% of a typical barrier) in 24, and that much higher in 11. Only 10 of the lower ones were converged saddles that lead to the products, and those were at most 0.5 eV lower.", "As a test of the program alone, VASP made r²SCAN+rVV10 single points on the same structures for 1099 steps of smaller fragments without spin. Its barriers differed from our DFT code's by a mean 0.004 eV (0.6% of their mean size), and by at most 0.03."], "outcome": "On the lowest proposed path DFT couldn't converge this step's saddle, so the barrier is only an estimate, which may be too high or too low. The top is no stationary point: DFT relaxed it with its reacting coordinates held where PET-MAD's path was highest, and with springs on any other bond within the adsorbate that was about to part. Its distances from the slab were held too, as a first relaxation slid away from that point or was otherwise unsound. ", "reaction_energy_eV": {"rev-vdW-DF2": -0.01, "r²SCAN+rVV10": -0.02, "optB88-vdW": -0.03, "RPBE": -0.25, "range": "0.24 eV, of values near zero (0.02 eV without RPBE)", "signs": "too near zero to tell"}, "in_rev-vdW-DF2": {"apart": {"AlH(CH3)2I*": "Al to 2 Al and 1 Ti; H to 1 Ti; I to 2 Al", "AlH(CH3)I*": "Al to 4 Al and 1 Ti; H to 1 Al; I to 1 Al", "CH3*": "C to 1 Al"}, "at_the_top": {"bonds_to_the_slab_Å": {"Al1–Ti(s)": [2.68], "Al1–Al(s)": [2.69, 2.84, 3.04], "C2–Al(s)": [2.07], "H10–Ti(s)": [1.83], "I11–Al(s)": [2.8, 3.12]}, "own_bonds_Å": {"Al1–C2": 2.48, "Al1–C6": 1.99, "Al1–H10": 1.89, "Al1–I11": 2.93}, "bader_charge_e": -1.56, "bader_charges_e": {"Al1": 1.52, "C2": -0.79, "C6": -0.7, "I11": -0.7}, "work_function_eV": {"clean": 4.3, "with_it": 4.24}, "d_band_centre_of_the_bonded_atoms_when_clean_eV": 1.23, "largest_move_of_a_slab_atom_Å": 0.24, "wavenumbers_cm-1": "81i 11 42 52 88 99 128 143 163 178 229 234 413 506 557 587 605 637 650 669 1171 1227 1360 1386 1389 1394 1407 2862 2915 2930 2984 2991 2996", "structure_Å": "Al1 0.00 0.00 1.41; C2 1.89 1.37 2.24; H3 2.91 0.97 2.33; H4 1.30 0.75 2.94; H5 1.87 2.36 2.73; C6 -1.28 0.54 2.83; H7 -0.97 0.13 3.81; H8 -1.36 1.63 2.93; H9 -2.28 0.15 2.60; H10 1.40 -0.59 0.29; I11 0.72 -2.57 2.62; Ti(s) 0.39 -0.32 -1.22; Al(s) 1.75 1.89 0.23; Al(s) -1.00 -2.50 0.01; Al(s) -1.03 1.96 -0.12; Al(s) 1.79 -2.57 0.04"}}, "run_times": ["a search for a fragment's poses with the learned potential PET-MAD (95 atoms): 582 s on 16 vCPUs (AMD EPYC).", "a search for a step's saddles with the learned potential PET-MAD (95 atoms): 1,243 s on 16 vCPUs (Intel Xeon).", "rev-vdW-DF2 search for a saddle and its ends in our DFT code, with the learned potential PET-MAD choosing the steps, 3 runs (95 atoms): 311 to 1,534 s each on 16 vCPUs (AMD EPYC, Intel Xeon).", "rev-vdW-DF2 relaxation of a slab in our DFT code (84 atoms): 22 s on 16 vCPUs (AMD EPYC).", "rev-vdW-DF2 single point on a slab in our DFT code, with a search for lower electronic states, 3 runs (84 to 95 atoms): 16 to 228 s each on 16 vCPUs (AMD EPYC).", "r²SCAN+rVV10 single point on a slab in our DFT code, with a search for lower electronic states, 2 runs (84 to 95 atoms): 87 to 111 s each on 16 vCPUs (AMD EPYC).", "optB88-vdW single point on a slab in our DFT code, with a search for lower electronic states, 2 runs (84 to 95 atoms): 23 to 58 s each on 16 vCPUs (AMD EPYC).", "RPBE single point on a slab in our DFT code, with a search for lower electronic states, 2 runs (84 to 95 atoms): 21 to 115 s each on 16 vCPUs (AMD EPYC, Intel Xeon).", "searches for saddles and their ends with a learned potential, and not DFT (95 atoms): 35 s on one shared H100.", "rev-vdW-DF2 relaxation of a held top in our DFT code, with the learned potential PET-MAD choosing the steps (95 atoms): 68 s on 16 vCPUs (AMD EPYC).", "rev-vdW-DF2 force constants of an adsorbate by finite differences in our DFT code, 2 runs (95 atoms): 619 to 908 s each on 16 vCPUs (AMD EPYC, Intel Xeon)."]}